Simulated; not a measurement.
{"formula": "Pd3In", "space_group": "Pm-3m", "property": "vacancy", "of": {"defect": "Pd vacancy", "charge": 0}, "method": {"name": "r²SCAN supercell, relaxed in a fixed cell", "program": "dft", "known_error": "In 25 pure metals the vacancy's energy was 0.3 eV from the measured one on average and up to 1.1 eV off; no alloy or metallic compound was checked, and of magnetic compounds only two oxides, whose O vacancies were 0.3 and 0.9 eV too high."}, "notes": ["It is in a supercell of 48 atoms that repeats every 9.8 Å.", "In the compound the chemical potential of Pd is at most its element's, and wherever it is lower, the vacancy costs less by as much.", "The remaining notes are on the crystal's structure and ground state.", "A real form can lie above another if it is made at high pressure or temperature. DFT can also misrank two forms, as r²SCAN puts rutile above anatase, and hcp Co above bcc."], "caution": "The crystal's structure or ground state is in some doubt; see the notes after the results.", "values": {"formation_energy_with_its_atom_put_in_its_element_eV": 1.15, "the_same_with_no_atom_moved_eV": 1.21, "element_as": "fcc Pd (space group Fm-3m, ferromagnetic in r²SCAN, unlike the real metal; the moments lower that metal by about 10 meV per Pd atom)", "change_of_net_moment_muB": 0.0}, "structure": {"cell": {"a": 3.999}, "sites": [["Pd", "3c", 0, 0.5, 0.5], ["In", "1a", 0, 0, 0]], "relaxed_in": "r²SCAN", "starting_structure": "a calculated one from the Materials Project"}, "ground_state": {"method": "r²SCAN", "program": "dft", "energy_above_hull_meV_per_atom": 30, "magnetic_order": "none"}, "notes_on_the_results": {"notes": ["Relaxing moves the nearest atoms: 8 Pd by 0.03 Å inwards; 4 In by 0.04 Å inwards.", "A learned potential (PET-OMat) gave DFT its first guess, and found no other low minimum by pushing the atoms around this vacancy.", "The remaining notes are on the crystal's structure and ground state.", "The crystal lies 30 meV per atom above another structure of this formula, one from the Materials Project in space group I4/mmm."]}, "run_times": {"this_property": ["The learned potential PET-OMat, relaxations of a supercell with a vacancy (47 atoms, 1 defect position): 26 s on 16 vCPUs (AMD EPYC).", "r²SCAN relaxation in a fixed cell, 2 runs (3×3×3 k-mesh): 31 s (47 atoms, 3 steps) and 31 s (48 atoms, 4 steps) on 16 vCPUs (AMD EPYC).", "r²SCAN single point, 4 runs (47 atoms): from 38 s (3×3×3 k-mesh) to 2.2 min (192 k-points) on 16 vCPUs, summing to 5.8 min.", "r²SCAN single point, 2 runs (4 atoms): 8 s (324 k-points) and 28 s (2,304 k-points) on 4 vCPUs (Intel Xeon).", "Together these used 2.0 vCPU-hours.", "Its runs, timed or not, include those on the perfect crystal, but not any shared ones behind its element's energy."]}}